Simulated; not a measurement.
{"formula": "SrAgIrF6", "space_group": "P-31c", "property": "orbital make-up of the electronic states", "method": {"name": "r²SCAN, with Löwdin's projections of the states", "program": "our DFT code", "known_error": "In our tests on 61 crystals, our DFT code and VASP agreed within 0.05 eV on a centre and 1 point on a share nine times in ten, but another choice of orbitals often changes a share by 10 to 60% of itself, and typically moves a centre by 0.1 eV, or by 0.3 for an early metal's d and 0.7 for a metal's p."}, "notes": ["Our DFT code projects the states on free atoms' orbitals, made orthogonal by Löwdin's method, and our own script averages over energy, so counts and shares are approximate.", "A shell's centre is the mean energy of the middle 80% of its filled states, over all its element's atoms, and its marks are the means around their 10% and 90% points. Its count includes its share of the bonds, so a formally empty shell has one too.", "What a shell has below the lowest energy that is counted, as in the 2s bands of N, O and F, is left out, so its count can be short.", "Energies are from the valence-band top, and states are counted down to −12 eV. A shell may have gaps between its marks, so its centre is a mean and needn't be a level. Weight in a distant band can pull a mark far out, and the centre too.", "The shares of the highest filled and the lowest empty state are means over any states that are degenerate with them. Those within 0.3 eV can differ, since a flatter band nearby can outweigh that state.", "The empty d shell of Sr is projected on for the shares, and not for the counts.", "The d shell of Sr is wide enough to take in part of the neighbours' states, so its weight in the filled states can be too high.", "These states are calculated without spin–orbit coupling, which would split Ir 5d.", "The remaining notes are on the crystal's structure and ground state.", "r²SCAN puts Cu's and Ag's filled d levels too high, so such a compound's gap is typically 1 to 2 eV too narrow, and can close.", "With spin–orbit coupling a gap in r²SCAN is usually too narrow, so it needn't be nearer the real one than the gap without."], "caution": "Some of these results are doubtful; see the notes after them.", "structure": {"cell": {"a": 6.322, "c": 7.324}, "sites": [["Ag", "2b", 0, 0, 0], ["Sr", "2c", "1/3", "2/3", 0.25], ["Ir", "2d", "2/3", "1/3", 0.25], ["F", "12i", 0.0542, 0.3839, 0.6206]], "relaxed_in": "r²SCAN", "starting_structure": "a calculated one from the Alexandria database"}, "values": {"filled_shells": {"Ag 4d": {"electrons_per_atom": 9.9, "centre_eV": -1.73, "lower_mark_eV": -3.1, "upper_mark_eV": -1.2}, "Ir 5d": {"electrons_per_atom": 6.9, "centre_eV": -1.91, "lower_mark_eV": -6.8, "upper_mark_eV": -0.1}, "F 2p": {"electrons_per_atom": 5.6, "centre_eV": -5.03, "lower_mark_eV": -6.8, "upper_mark_eV": -3.1}}, "shares_within_0.3_eV_of_the_valence_band_top_percent": {"Ir 5d": 73, "F 2p": 21, "Ag 4d": 3, "the rest": 2}, "shares_within_0.3_eV_of_the_conduction_band_bottom_percent": {"Ir 5d": 32, "F 2p": 11, "Sr 4d": 4, "Ag 4d": 1, "the rest": 52}, "shares_of_the_highest_filled_state_percent": {"Ir 5d": 67, "F 2p": 23, "Ag 4d": 9, "the rest": 1}, "shares_of_the_lowest_empty_state_percent": {"F 2p": 3, "Ir 5d": 2, "Ag 4d": 2, "the rest": 94}}, "ground_state": {"method": "r²SCAN", "program": "our DFT code", "energy_above_hull_meV_per_atom": 76, "magnetic_order": "none"}, "notes_on_the_results": {"notes": ["The rest of the states lies in shells that aren't named, such as most elements' outer s, or in no orbital, as between the atoms. At the conduction-band bottom it is so large that the named shells are a poor description. Most metals' empty p shells aren't projected on, so their neighbours' counts and shares take in part of that weight.", "The remaining notes are on the crystal's structure and ground state.", "The crystal's relaxation moved far from the starting structure."]}, "run_times": {"this_property": ["Our DFT code, r²SCAN single point with density of states, 2 runs (18 atoms, 100 k-points, 800-point k-mesh for the density of states): 15 to 20 s each on 16 vCPUs (AMD EPYC).", "Of these, the runs added for the analysis of the shells (methods run: r²SCAN) used 5.3 vCPU-minutes.", "Of these, the runs added for the analysis of the band edges (methods run: r²SCAN) used 4.0 vCPU-minutes.", "A calculation may also rest on runs that weren't added for it."]}}